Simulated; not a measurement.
{"formula": "WSb2O6", "space_group": "P-1", "property": "point defect", "of": {"defect": "Sb on W's site", "site": ["W", "2i", 0.2681, 0.7734, -0.0002]}, "method": {"name": "HSE06 supercell at one k-point, with the atoms held where r²SCAN left them after a search in PBEsol, and corrected for its size", "program": "VASP 6.6.1, with our DFT code for the band gap and the permittivities, and pydefect 0.10.1 for the correction", "known_error": "This sort of defect wasn't checked systematically, but donors' levels deeper than 0.1 eV were 0.3 eV from measured ones on average, and anion vacancies' 0.5 eV; it binds localised holes less deeply than our study in r²SCAN, by up to 2 eV in the widest gaps."}, "notes": ["Only the nearest neighbours are listed, so longer bonds may be left out.", "In such a compound of W, HSE06's gap may be too wide as well as too narrow, and the levels' depths err with it.", "The remaining notes are on the crystal's structure and ground state.", "The gap in r²SCAN is typically 20 to 30% too narrow, by our tests."], "values": {"host_band_gap_eV": 2.44, "stable_charges": [0, -1], "further_charges_may_be_stable": true, "transition_levels": [{"charges": "0/-1", "above_valence_band_eV": 0.37, "below_conduction_band_eV": 2.07}]}, "structure": {"cell": {"a": 7.471, "b": 7.501, "c": 10.252, "alpha": 70.81, "beta": 71.17, "gamma": 83.31}, "sites": [["W", "2i", 0.2277, 0.2714, 0.0107], ["W", "2i", 0.2681, 0.7734, -0.0002], ["Sb", "2i", 0.0683, 0.1255, 0.671], ["Sb", "2i", 0.1279, 0.5683, 0.6682], ["Sb", "2i", 0.3787, 0.9235, 0.3335], ["Sb", "2i", 0.425, 0.374, 0.3319], ["O", "2i", 0.0246, 0.7439, 0.9432], ["O", "2i", 0.0895, 0.7337, 0.1866], ["O", "2i", 0.1241, 0.8023, 0.434], ["O", "2i", 0.1942, 0.3774, 0.5635], ["O", "2i", 0.2424, 0.0895, 0.1852], ["O", "2i", 0.2504, 0.4747, 0.0599], ["O", "2i", 0.2453, 0.0253, 0.9435], ["O", "2i", 0.2659, 0.4031, 0.813], ["O", "2i", 0.3079, 0.1173, 0.4354], ["O", "2i", 0.3833, 0.69, 0.5626], ["O", "2i", 0.4011, 0.7576, 0.8147], ["O", "2i", 0.4749, 0.7541, 0.0577]], "relaxed_in": "r²SCAN", "starting_structure": "a calculated one from the Materials Cloud three-dimensional crystals database, as copied in the data set Massive Atomic Diversity"}, "ground_state": {"method": "r²SCAN", "program": "our DFT code", "energy_above_hull_meV_per_atom": 0, "magnetic_order": "none"}, "notes_on_the_results": {"notes": ["Charges from +1 to −1 were calculated, in a supercell of 72 atoms whose images lie 10.0 Å apart. There, at one mean-value k-point, away from Γ, VASP relaxed ten defect structures with PBEsol, and then, with r²SCAN, the best at each charge that the defect held. A relaxation stops, often at its first step in the second functional, once it is predicted to gain under 4 meV more in the first or 8 meV in the second, and that gain is counted. One that runs out of steps may have up to 50 meV left. The size correction (after Kumagai and Oba) uses a static permittivity of 19 to 76 by axis. Of two sites it is on the one that is lowest at a charge of −1, by 0.03 eV in PBEsol. Its other charges were started only there, and on another site its levels may differ.", "VASP then ran HSE06 on two of the defect's structures and on the perfect cell, with the atoms held. Those are the states that were stable in r²SCAN or might become so, and the hybrid hasn't tested any other charge. The valence-band top is the perfect cell's highest level, moved by r²SCAN's step from its k-point to the true top, and the gap of 2.4 eV is HSE06's by our DFT code. These values leave out spin–orbit coupling, which narrows the ground state's gap by 0.02 eV.", "As the Fermi level rises through the gap, the defect's charge goes from 0 to −1. (0/−1) lies 0.37 eV above the valence-band top and 2.07 eV below the conduction-band bottom. No positive state was found to be stable in the gap (but no starting structure put a second hole into the first one's distortion).", "Counting from the valence-band top, the study from r²SCAN's energies, in the same gap, has (0/−1) at 0.55 eV. That study's energy at a charge of 0 isn't plain r²SCAN's, whose self-interaction tends to spread a carrier. The trapped hole's energy is taken from its orbital, as calculated in the same structure without that carrier.", "At a charge of −1, it has 6 O at 1.96 to 2.06 Å, where W had 6 O at 1.79 to 2.14 Å. At a charge of 0, with one unpaired electron and 56% of the atoms' spin on one Sb and two O, it has 6 O at 1.94 to 2.05 Å, where W had 6 O at 1.79 to 2.14 Å.", "With self-interaction taken out, the study in r²SCAN traps a hole 0.55 eV from the valence-band top, at a charge of 0. Methods can differ by half an eV or more on such a carrier, even on one structure."]}, "run_times": {"this_property": ["Our DFT code, r²SCAN single point (36 atoms, 18 k-points): 23 s on 4 vCPUs (Intel Xeon 6975P-C).", "Our DFT code, HSE06 single point (36 atoms, 18 k-points): 93 s on 32 vCPUs (AMD EPYC).", "Our DFT code, r²SCAN single point with band energies (36 atoms, 45 k-points, bands at 4 k-points): 56 s on 4 vCPUs (Intel Xeon 6975P-C).", "Our DFT code, r²SCAN DFPT Γ-point phonons, permittivity and Born charges with their ground state (36 atoms, 40 k-points, further k-points of its own for the field's response): 6.6 min on 16 vCPUs (AMD EPYC).", "Our DFT code, r²SCAN DFPT Γ-point phonons with their ground state (36 atoms, 140 k-points): 23 min on 16 vCPUs (AMD EPYC).", "pydefect, finite-size charge corrections, 19 runs: 2 to 3 s each on 4 vCPUs, summing to 47 s.", "Its runs, timed or not, include those on the perfect crystal, and the semilocal search for the defect's structures."]}}